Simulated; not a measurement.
{"formula": "Pt2Si", "space_group": "I4/mmm", "property": "dilute substitutional solute", "of": {"solute": "Bi"}, "method": {"name": "r²SCAN supercell, relaxed in a fixed cell and corrected for its strain", "program": "our DFT code", "known_error": "In pure non-magnetic metals, plain r²SCAN missed 22 measured heats of solution by 0.13 eV on average and up to 0.5, 32 changes of volume by 0.6 Å³ and up to 3.8, with transition metals' the worst, and 18 bindings with a vacancy by 0.07 eV and up to 0.2, and all three heats at saturation were 0.3 to 0.7 eV too high; no compound was checked."}, "notes": ["One atom of Bi took the place of one of Si or Pt in a supercell of 48 atoms that repeats every 9.9 Å, and the atoms were relaxed in the fixed cell. Each of two unlike sites was calculated.", "No site between the atoms was calculated. Each relaxation kept its starting symmetry, so a lower form with less would have been missed. Zero-point motion and the entropy of vibrations are left out.", "The values leave out spin–orbit coupling."], "caution": "Some of these results are doubtful; see the notes after them.", "structure": {"cell": {"a": 3.945, "c": 5.952}, "sites": [["Pt", "4d", 0, 0.5, 0.25], ["Si", "2a", 0, 0, 0]], "relaxed_in": "r²SCAN", "starting_structure": "a measured one from the Crystallography Open Database"}, "values": {"replaces": "Si", "heat_of_solution_from_its_element_eV": 1.59, "chemical_potential_of_the_replaced_atom_for_that_heat_from_its_element_eV": -1.88, "heat_of_solution_at_saturation_eV": 1.93, "change_of_volume_Å3_per_solute_atom": 16.7}, "ground_state": {"method": "r²SCAN", "program": "our DFT code", "energy_above_hull_meV_per_atom": 0, "magnetic_order": "none"}, "repeats": [{"of": "a solute", "report": ["Bi as a solute, by VASP in r²SCAN, with the atoms where our DFT code left them, and our DFT code's values in brackets: its heat of solution is 1.59 eV (1.59), its heat at saturation is 1.93 eV (1.93) and it changes the volume by 16.5 Å³ (16.7).", "Only the sites that gave those values were repeated. The repeat keeps the first calculation's atoms and supercell, so it doesn't show whether a lower form was missed, or test the supercell's size. It takes the first calculation's corrections for finer k-points and for the cell's swelling, its bulk modulus, and its chemical potentials as counted from the elements."], "run_times": {"this_calculation": ["Our DFT code, r²SCAN single point (3 atoms, 432 k-points): 3 s on 4 vCPUs (Intel Xeon 6975P-C)."]}}], "notes_on_the_results": {"notes": ["Its heat of solution on Si is 1.59 eV, counted from rhombohedral Bi (space group R-3m). That is for the growth of the host that favours the solute most, with a chemical potential, counted from the element at 0 K, of −1.88 eV for Si, in equilibrium with solid Pt₅Si₂ from our own calculations. It would be 3.61 eV on Pt, in the growth that favours each. So those differences aren't site preferences. In a growth in which the host is poorest in Si, the Bi prefers the site of Si to that of Pt by 2.72 eV. In a growth in which the host is poorest in Pt, the Bi prefers the site of Si to that of Pt by 0.60 eV. At saturation the heat on Si is 1.93 eV, with chemical potentials, counted from the elements at 0 K, of −0.34 eV for Bi and −1.88 eV for Si, in equilibrium with solid Pt₅Si₂ from our own calculations and solid PtBi from the Materials Project. That heat depends on how stable solid Pt₅Si₂ really is, for which only a predicted structure was used. The higher that is, the less dissolves.", "Relaxing moves the nearest atoms: 8 Pt by 0.22 Å outwards on average. By the cell's stress and the host's bulk modulus, each atom of Bi would swell the crystal by 16.7 Å³, or 108% of a mean atom's volume. For the fixed cell's strain, 0.17 eV has been taken off its energy there. For so large a misfit, larger cells changed the heats by up to 0.2 eV in our tests. No moment was put on the solute."]}, "run_times": {"this_property": ["Our DFT code, r²SCAN single point, 7 runs: from 9 s (3 atoms, 3,072 k-points) to 63 s (48 atoms, 192 k-points) on 16 vCPUs (AMD EPYC), summing to 3.8 min.", "Our DFT code, r²SCAN relaxation in a fixed cell, 4 runs (48 atoms, 3×3×3 k-mesh): from 17 s (4 steps) to 34 s (6 steps) on 16 vCPUs (AMD EPYC), summing to 99 s.", "Its runs, timed or not, include those on the perfect crystal, but not any shared ones behind its elements' energies and its competing phases."]}}